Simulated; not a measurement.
{"formula": "Y", "space_group": "P6_3/mmc", "property": "a calculation that gave no result", "of": {"calculation": "magnetocrystalline anisotropy", "settings": {"functional": "r2SCAN", "self-consistent": false}}, "method": {"name": "magnetocrystalline anisotropy, for the crystal as relaxed in r²SCAN", "program": "dft"}, "notes": ["The remaining notes are on the crystal's structure and ground state.", "r²SCAN can give a metal moments that are too large, or that the real one lacks, and can choose the wrong order."], "caution": "The crystal's structure or ground state is in some doubt; see the notes after the results.", "structure": {"cell": {"a": 3.641, "c": 5.879}, "sites": [["Y", "2c", "1/3", "2/3", 0.25]], "relaxed_in": "r²SCAN", "starting_structure": "a measured one from the Crystallography Open Database"}, "ground_state": {"method": "r²SCAN", "program": "dft", "energy_above_hull_meV_per_atom": 0, "magnetic_order": "ferromagnetic"}, "notes_on_the_results": {"notes": ["The anisotropy is not settled, since the spins' response to spin–orbit coupling could not be solved.", "The remaining notes are on the crystal's structure and ground state.", "Learned potentials relaxed some other structures of this formula and put them higher, and DFT didn't calculate them, so one may still be lower."]}, "run_times": {"this_calculation": ["r²SCAN single point with force-theorem magnetic anisotropy, stopped by an error (2 atoms, 700 k-points, spin-polarised): 3 s on 16 vCPUs (AMD EPYC)."]}}